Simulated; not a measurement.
{"formula": "Rb2TeBr6", "space_group": "Fm-3m", "property": "relaxed structure and ground state", "method": {"name": "vdW-DF-cx", "program": "VASP 6.6.1", "in_general": "The crystal is relaxed with density functional theory in VASP, a plane-wave PAW code, using vdW-DF-cx, a nonlocal van der Waals functional, with spin. DFT starts from a learned potential's guess (PET-MAD or PET-OMat) where that lies near the starting structure, and from the starting structure too where the guess goes far. A few collinear magnetic orders are tried wherever a moment survives, and the relaxation keeps the starting symmetry unless such an order lowers it. All this is at 0 K, for perfectly ordered crystals, without zero-point energy, spin–orbit coupling or a Hubbard U. VASP gives the energies, forces and stresses, and our own optimiser moves the atoms and the cell, with the stress corrected for the finite cutoff."}, "structure": {"cell": {"a": 10.74}, "sites": [["Rb", "8c", 0.25, 0.25, 0.25], ["Te", "4a", 0, 0, 0], ["Br", "24e", 0.2529, 0, 0]], "relaxed_in": "vdW-DF-cx", "starting_structure": "a calculated one from the Materials Project", "before_relaxation": {"space_group": "Fm-3m", "cell": {"a": 11.128}, "sites": [["Rb", "8c", 0.25, 0.25, 0.25], ["Te", "4a", 0, 0, 0], ["Br", "24e", 0.2457, 0, 0]]}}, "values": {"volume_Å3_per_atom": 34.41, "density_g_per_cm3": 4.17, "formation_energy_eV_per_atom": -1.083, "band_gap_eV": 1.83, "least_direct_gap_eV": 2.13, "magnetic_order": "none"}, "notes_on_the_results": {"notes": ["Relaxed Rb₂TeBr₆: space group Fm-3m, 9 atoms in the primitive cell, 34.41 Å³ per atom, 4.17 g/cm³", "Neighbours: Rb has 12 Br at 3.80 Å [RbBr₁₂ cuboctahedron]. Te has 6 Br at 2.72 Å [TeBr₆ octahedron]. Br has 1 Te at 2.72 Å and 4 Rb at 3.80 Å.", "Formation energy: −1.083 eV per atom, from bcc Rb (space group Im-3m), trigonal Te (space group P3_121) and solid Br₂ (space group Cmce).", "Magnetism: no moments survive from a start with parallel spins.", "Band gap (vdW-DF-cx): 1.83 eV, indirect, from W to L. The least direct gap is 2.13 eV, at L."]}, "run_times": {"this_calculation": ["The learned potential PET-MAD, first guess at the structure, which DFT may not use (9 atoms): 13 s on 4 vCPUs (AMD EPYC).", "VASP, vdW-DF-cx single point, 2 runs (9 atoms): 33 s (16 k-points, spin-polarised, light settings) and 36 s (4×4×4 k-mesh) on 16 vCPUs (AMD EPYC).", "The learned potential PET-OMat, finite-difference Hessian to precondition DFT's relaxation (9 atoms): 8 s on 4 vCPUs (AMD EPYC).", "VASP, vdW-DF-cx relaxation (9 atoms, 16 k-points, 4 steps): 3.3 min on 16 vCPUs (AMD EPYC).", "VASP, vdW-DF-cx single point with band energies (9 atoms, 3×3×3 k-mesh, bands at 33 k-points): 1.8 min on 16 vCPUs (Intel Xeon).", "Together these used 1.7 vCPU-hours."]}}